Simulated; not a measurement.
{"material": "amorphous Hf₅₄Zr₄₆ oxynitride with 50% N", "nominal_atomic_percent": {"Hf": 20.77, "N": 30.77, "O": 30.77, "Zr": 17.69}, "how_its_cells_were_made": "The learned potential PET-MAD-S 1.6 cooled 6 melts of about 100 atoms (starting temperature 4400 to 4500 K) at 97 to 290 K/ps, with its pressure corrected to DFT's, to 45% of their starting temperature, and then to 300 K in a few ps. VASP, in r²SCAN+rVV10 without spin, then relaxed each glass's atoms and volume at 0 K. Springs kept the hot anions from pairing. So fast a quench leaves more disorder than a real glass has, and the composition may really crystallise or unmix.", "cell": "Number 6 of 6. One cell's values scatter about the glass's.", "atoms_in_the_cell": {"Hf": 20, "N": 30, "O": 29, "Zr": 17}, "structure": {"method": "A learned potential's quench, last relaxed in r²SCAN+rVV10 by our DFT code.", "cubic_cell_side_angstrom": 10.676, "positions_angstrom": {"Hf": [[1.01, 2.02, 2.17], [7.29, 6.57, 2.13], [7.1, 8.26, 7.63], [9.29, 10.27, 2.0], [4.84, 7.69, 4.37], [3.72, 2.82, 7.66], [6.63, 0.8, 3.28], [7.04, 2.85, 7.11], [9.4, 4.06, 1.97], [8.76, 8.06, 10.39], [2.23, 5.76, 7.16], [2.54, 1.93, 4.9], [6.88, 2.2, 0.38], [10.37, 7.62, 7.46], [1.38, 0.03, 7.27], [8.29, 5.1, 9.49], [0.12, 2.97, 7.47], [3.93, 7.98, 8.33], [3.4, 10.52, 2.67], [5.34, 5.5, 6.74]], "N": [[2.51, 3.38, 3.29], [3.88, 4.87, 8.21], [8.59, 9.7, 6.89], [8.66, 6.96, 8.7], [7.7, 8.64, 1.43], [6.7, 4.32, 8.51], [5.73, 6.88, 8.18], [3.11, 0.9, 6.65], [7.73, 4.73, 3.13], [1.83, 3.09, 8.83], [2.16, 6.65, 3.34], [8.58, 10.65, 3.94], [4.26, 7.51, 10.33], [6.31, 8.76, 5.29], [5.29, 7.23, 2.34], [2.91, 1.46, 1.23], [5.62, 1.42, 7.22], [10.44, 5.25, 3.29], [0.75, 9.04, 6.45], [1.54, 7.06, 8.59], [5.15, 9.45, 7.74], [2.39, 10.03, 9.15], [7.84, 0.95, 1.63], [0.53, 3.58, 0.89], [3.62, 6.95, 6.29], [0.63, 6.32, 5.88], [1.33, 6.68, 0.61], [8.89, 2.0, 7.19], [0.61, 1.47, 5.93], [4.42, 1.1, 4.17]], "O": [[3.93, 1.7, 9.33], [2.78, 8.99, 1.45], [8.68, 7.15, 6.18], [10.22, 9.1, 9.17], [4.99, 3.56, 6.06], [0.17, 1.06, 8.65], [7.3, 1.37, 9.27], [5.4, 9.89, 2.68], [2.15, 3.76, 6.17], [5.83, 2.64, 2.48], [6.89, 6.15, 0.09], [10.01, 3.84, 5.66], [5.5, 0.22, 0.34], [5.36, 3.54, 0.19], [7.32, 4.62, 5.88], [10.32, 8.69, 0.93], [8.3, 3.58, 0.29], [7.23, 2.18, 4.83], [3.34, 4.9, 0.59], [9.95, 2.45, 3.18], [0.12, 8.67, 3.57], [8.57, 7.22, 3.61], [9.21, 6.14, 0.98], [5.38, 5.75, 4.63], [7.38, 9.35, 9.41], [0.21, 0.58, 1.02], [3.38, 9.16, 4.43], [1.73, 0.62, 3.58], [10.2, 4.52, 8.84]], "Zr": [[3.25, 6.85, 1.46], [4.84, 0.03, 5.95], [5.41, 0.34, 8.99], [1.47, 4.96, 4.28], [6.2, 3.88, 4.2], [1.59, 8.15, 4.85], [8.89, 0.22, 8.43], [1.34, 8.56, 10.24], [8.34, 8.85, 4.91], [9.03, 5.5, 4.95], [9.43, 1.66, 5.1], [3.9, 3.15, 1.67], [1.99, 1.28, 9.98], [5.12, 5.38, 9.83], [1.27, 4.76, 10.17], [0.12, 7.05, 2.27], [5.73, 8.91, 0.87]]}}, "density": {"method": "The volume that VASP's r²SCAN+rVV10 gave after the learned potential's quench.", "known_error": "It was 4% from the measured density (root mean square) in 45 oxide glasses and dense films.", "g_per_cm3": 8.19}, "thermal_conductivity": {"method": "Calculated by the harmonic theory of Allen and Feldman, in r²SCAN+rVV10 without spin, by our plane-wave PAW DFT code. That relaxed the cell's atoms again at its volume, to 0.003 eV/Å, and found its force constants by perturbation theory, at 500 eV and Γ. They were interpolated to 4×4×4 wavevectors, with the long-ranged forces of the Born charges. A mode's diffusivity sums its couplings to the others by the heat flux, and we gave that sum's delta function a Gaussian's standard deviation of 1.2 meV, which is four spacings of the lower half of the modes. The modes have Bose–Einstein statistics, and the structure is frozen at every temperature. Anharmonicity, the long free paths of sound waves, any electrons' heat and a film's interfaces are left out.", "known_error": "It usually reads low, and it failed its check on films. For about 55 bulk oxide glasses at room temperature, it gave a median 0.8 of the measured value, and 0.65 to 1.1 for eight in ten. About a quarter of those were measured as diffusivities, which we multiplied by our own heat capacities. For 19 oxide and nitride films the median was 0.8 too, but that range was 0.5 to 1.6, and it predicted the changes between one laboratory's films no better than assuming none. In–Zn and In–Ga–Zn oxides read 0.45 to 0.75, and no oxide of Hf or Zr could be checked. Other temperatures are nearly unchecked, and the cold values can be much lower still, as Si₃N₄'s was at 100 K.", "at_300_k_w_per_m_k": 0.904, "along_x_y_and_z_at_300_k_w_per_m_k": [0.9, 0.91, 0.901], "by_temperature_w_per_m_k": {"100 K": 0.447, "150 K": 0.616, "200 K": 0.744, "250 K": 0.837, "300 K": 0.904, "400 K": 0.987, "500 K": 1.03, "600 K": 1.06}}, "dielectric_response": {"method": "Perturbation theory in r²SCAN+rVV10 by our DFT code, on a shifted 2×2×2 mesh, with the ions' part from the harmonic modes at Γ. One soft mode can dominate that part in a cell.", "known_error": "These weren't themselves checked against measurements. In 356 oxide cells both constants were a median 2% above those of a method in VASP, whose static constant erred by about 25% against measured oxides. That one was 1.6 to 1.8 times too high for five of nine films with much La or Zr, and only 0.4 to 0.6 of the four highest measured constants, those of Nb₂O₅, SrTa₂O₆, LaLuO₃ and a bismuth borate.", "electronic_dielectric_constant": 6.62, "static_dielectric_constant": 35.0, "mean_born_charges_e": {"Hf": 4.97, "N": -3.5, "O": -2.81, "Zr": 5.13}}, "notes_on_the_results": {"remarks": ["1 of the 6 melts showed Bragg peaks at first, and ended amorphous only when cooled again, faster."]}, "run_times": ["r²SCAN+rVV10 relaxation, perturbation theory with a field and Allen–Feldman sums in our DFT code (96 atoms): 728 s on 16 vCPUs (AMD EPYC)."]}